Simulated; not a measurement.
{"formula": "YVPt6", "space_group": "P4/mmm", "property": "magnetocrystalline anisotropy and orbital moments", "method": {"name": "r²SCAN with spin–orbit coupling, in the projected form, by second variation, summed by tetrahedra", "program": "dft", "known_error": "On 20 ferromagnetic metals in our tests, given their measured structures and orders, it had the measured easy direction for 16 and the anisotropy constant within a factor of two for 10, but another order can reverse its sign. r²SCAN has no unique form for spins that can tilt. On 60 random magnets with small cells, in the DFT code but with smearing, older PAW data and coarser k-meshes, the spin–orbit part in its multicollinear form, which we trust less, differed from the projected form's by a median of 21%, and had the other sign for 6. In the projected form, second variation came within 10% of self-consistent runs for 56 of the 58 of those that had both."}, "notes": ["With so heavy an element, second variation can be a third off a self-consistent result.", "The anisotropy is for 0 K, and includes the dipolar energy. We haven't tested the orbital moments against measurements.", "An element's sites are numbered as they come in the structure.", "The remaining notes are on the crystal's structure and ground state.", "r²SCAN can give a metal moments that are too large, or that the real one lacks, and can choose the wrong order."], "values": {"anisotropy_constant_MJ_per_m3": 2.87, "anisotropy_energy_meV_per_magnetic_atom": 2.3, "easy_axis": "c", "direction_is_clear_of_the_k_point_error": true, "orbital_moments_μB": {"spins along c": {"V": 0.065, "Pt2": 0.072, "Pt3": 0.025}, "spins along a": {"V": 0.035, "Pt2": 0.058, "Pt3": 0.016}}}, "structure": {"cell": {"a": 3.99, "c": 8.035}, "sites": [["Y", "1a", 0, 0, 0], ["V", "1b", 0, 0, 0.5], ["Pt", "1c", 0.5, 0.5, 0], ["Pt", "1d", 0.5, 0.5, 0.5], ["Pt", "4i", 0, 0.5, 0.2669]], "relaxed_in": "r²SCAN", "starting_structure": "a calculated one from the Alexandria database"}, "ground_state": {"method": "r²SCAN", "program": "dft", "energy_above_hull_meV_per_atom": 16, "magnetic_order": "antiferromagnetic"}, "notes_on_the_results": {"notes": ["In the calculated order, spins are parallel out to 7.98 Å, and opposed in all of the V–V pairs at 8.04 Å and in none at 8.92 Å. The real crystal's pattern can be another.", "Spin–orbit coupling is added to the collinear state by second variation. In r²SCAN the spin moments within atomic spheres are V ±1.46, Pt2 ±0.09, Pt3 ±0.03 μB.", "The easy axis is c. Spins at right angles to it, along a, cost 2.29 meV per magnetic atom more, so K = 2.87 MJ/m³, to within about 0.09 from the k-points and how they are summed.", "In meV per magnetic atom, the energy along a less that along c is made of +2.16 from spin–orbit coupling in second variation with smearing, +0.15 from removing the smearing and −0.01 from the dipolar fields between the atoms (without a sample's shape). Half the change in each element's spin–orbit energy is Y +0.01, V −0.18, Pt +2.16. That splits what two elements cause together equally between them, and would add up to the first part if second order were exact.", "Orbital moments are means over a site's atoms, projected on orthogonalised (Löwdin) atomic orbitals, in second variation, and positive where parallel to the atom's spin.", "The dipolar part is summed over the spin density of the run without spin–orbit coupling. It leaves out each atom's field on itself, taking an atom to be all the points that lie nearest to it.", "In its projected form, r²SCAN sees the spin density only along the direction that is being tested, so a tilt of the spins away from that direction has no exchange field.", "The finest k-mesh has 1,600 points. The directions' energies are summed on it by tetrahedra, which have no smearing but converge more slowly with the k-mesh. The density, the spin and orbital moments and the elements' shares have a Gaussian smearing of 0.1 eV. The PAW data and the cutoff, of 627 eV, are the defaults of the DFT code."]}, "run_times": {"this_property": ["r²SCAN single point (16 atoms, 200 k-points, spin-polarised): 1.9 min on 8 vCPUs (Intel Xeon).", "NumPy and SciPy, dipolar sum over the spin density: 18 s on 8 vCPUs (Intel Xeon).", "r²SCAN single point with force-theorem magnetic anisotropy, continued from the converged state (16 atoms, 200 k-points, 1,600-point k-mesh for the non-self-consistent bands, spin-polarised): 15 min on 8 vCPUs (Intel Xeon).", "Together these used 2.2 vCPU-hours."]}}